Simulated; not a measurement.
{"formula": "RuIrO4", "space_group": "I4_1md", "property": "orbital make-up of the electronic states", "method": {"name": "r²SCAN, with Löwdin's projections of the states", "program": "our DFT code", "known_error": "In our tests on 61 crystals, our DFT code and VASP agreed within 0.05 eV on a centre and 1 point on a share nine times in ten, but another choice of orbitals often changes a share by 10 to 60% of itself, and typically moves a centre by 0.1 eV, or by 0.3 for an early metal's d and 0.7 for a metal's p."}, "notes": ["Our DFT code projects the states on free atoms' orbitals, made orthogonal by Löwdin's method, and our own script averages over energy, so counts and shares are approximate.", "A shell's centre is the mean energy of the middle 80% of its filled states, over all its element's atoms, and its marks are the means around their 10% and 90% points. Its count includes its share of the bonds, so a formally empty shell has one too.", "What a shell has below the lowest energy that is counted, as in the 2s bands of N, O and F, is left out, so its count can be short.", "Energies are from the Fermi level, and states are counted down to −12 eV. A shell may have gaps between its marks, so its centre is a mean and needn't be a level. Weight in a distant band can pull a mark far out, and the centre too.", "Densities of states are of both spins, and are converged to about 5%, except beside narrow peaks and in dips. Those at the Fermi level are averaged over about 0.1 eV, so beside a steep edge they take in its tail.", "The rest of the states lies in shells that aren't named, such as most elements' outer s, or in no orbital, as between the atoms. Most metals' empty p shells aren't projected on, so their neighbours' counts and shares take in part of that weight.", "These states are calculated without spin–orbit coupling, which would split Ir 5d.", "The remaining notes are on the crystal's structure and ground state.", "Without a U, r²SCAN can turn an insulating oxide or halide with moments into a metal.", "The magnetic orders were compared without spin–orbit coupling, which is strong on Ru, and can change which is lowest.", "r²SCAN can give a metal moments that are too large, or that the real one lacks, and can choose the wrong order."], "structure": {"cell": {"a": 6.344, "c": 6.286}, "sites": [["Ru", "4a", 0, 0, 0], ["Ir", "4a", 0, 0, 0.4986], ["O", "8b", 0, 0.1926, 0.7502], ["O", "8b", 0, 0.1926, 0.2484]], "relaxed_in": "r²SCAN", "starting_structure": "a calculated one from the Open Quantum Materials Database"}, "values": {"filled_shells": {"Ru 4d": {"electrons_per_atom": 6.0, "centre_eV": -3.26, "lower_mark_eV": -7.7, "upper_mark_eV": -0.6}, "Ir 5d": {"electrons_per_atom": 6.7, "centre_eV": -3.72, "lower_mark_eV": -8.0, "upper_mark_eV": -0.8}, "O 2p": {"electrons_per_atom": 4.8, "centre_eV": -5.25, "lower_mark_eV": -8.0, "upper_mark_eV": -1.9}}, "states_at_the_fermi_level_per_eV_per_atom": 0.23, "mean_states_per_eV_per_atom_in_ranges_from_the_fermi_level": {"−1.5 to 0 eV": 0.71, "−0.3 to 0 eV": 0.37, "0 to 0.3 eV": 0.28, "0 to 1.5 eV": 0.33}, "shares_at_the_fermi_level_percent": {"O 2p": 41, "Ir 5d": 32, "Ru 4d": 26, "the rest": 2}, "states_at_the_fermi_level_per_eV_per_atom_of_its_element": {"Ru 4d": 0.35, "Ir 5d": 0.43, "O 2p": 0.14}}, "ground_state": {"method": "r²SCAN", "program": "our DFT code", "energy_above_hull_meV_per_atom": 0, "magnetic_order": "antiferromagnetic"}, "notes_on_the_results": {"notes": ["Within 1.5 eV of the Fermi level the density of states, per eV and atom and averaged over about 0.1 eV, is highest (1.03) at the lower end of that range. Within 1.5 eV of the Fermi level it is lowest (0.055) at the upper end of that range.", "The remaining notes are on the crystal's structure and ground state.", "Spin–orbit coupling takes the ground state's density of states at the Fermi level from 0.23 to 0.28 per eV per atom."]}, "run_times": {"this_property": ["Our DFT code, r²SCAN single point with density of states (12 atoms, 8×8×8 k-mesh, 15×15×15 k-mesh for the density of states, spin-polarised): 94 s on 16 vCPUs (AMD EPYC)."]}}